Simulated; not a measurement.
{"formula": "Pd3Au3Al", "space_group": "Cmmm", "property": "Bader charges", "method": {"name": "r²SCAN, with Bader's analysis of the density", "program": "our DFT code", "known_error": "In our tests on over 100 crystals, our DFT code's and VASP's mean charges of an element differed by 0.01 e in the median, and by about 0.3 e at most, in perchlorates, where our DFT code's match a calculation with all the electrons."}, "notes": ["Sites are numbered by element in the order of the structure's list, and are given only where an element's atoms differ by 0.05 e or more.", "A Bader charge is not an oxidation state: in a salt it's usually smaller, and in an alloy it also counts how the atoms share the space.", "Our own script averages the atoms' charges, and gives any maximum of the density on a bond between two like atoms of a non-metal or metalloid to those atoms.", "Electrons between the atoms, as in an electride, count as an atom's unless the density has a maximum there.", "The values leave out spin–orbit coupling."], "structure": {"cell": {"a": 7.878, "b": 8.562, "c": 6.95}, "sites": [["Pd", "4k", 0, 0, 0.2873], ["Pd", "8m", 0.25, 0.25, 0.2726], ["Au", "4g", 0.2618, 0, 0], ["Au", "4h", 0.3179, 0, 0.5], ["Au", "4i", 0, 0.2519, 0], ["Al", "4j", 0, 0.2394, 0.5]], "relaxed_in": "r²SCAN", "starting_structure": "a calculated one from the Alexandria database"}, "values": {"mean_charges_e": {"Pd": -0.42, "Au": -0.25, "Al": 2.0}, "charges_of_unlike_sites_e": {"Au1": -0.1, "Au2": -0.49, "Au3": -0.15}, "mean_basin_volumes_Å3": {"Pd": 17.1, "Au": 20.0, "Al": 5.9}}, "ground_state": {"method": "r²SCAN", "program": "our DFT code", "energy_above_hull_meV_per_atom": 92, "magnetic_order": "none"}, "run_times": {"this_property": ["Our DFT code, r²SCAN single point with Bader charges (14 atoms, 392 k-points): 22 s on 16 vCPUs (Intel Xeon)."]}}